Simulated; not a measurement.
{"material": "amorphous SiO₂/largely crystalline HfO₂ with an oxide layer of 75% Ti and 25% C", "family": "dipole layers between amorphous silica and largely crystalline hafnia", "design": {"dopant": "Ti", "codopant": "C", "share": 25}, "added_cations_1e14_per_cm2": {"C": 1.81, "Ti": 5.44}, "method": "Learned potentials made this structure. NEP89 quenched the two films, and PET-MAD relaxed them, and then, with every mass set to 25 u, melted the middle of the stack at 5000 K, held it at 3200 K for 4.5 ps, cooled it to 1400 K in 9 ps and then to 100 K, and relaxed it. r²SCAN at 500 eV (PAW, Γ point, dipole correction) then relaxed it for up to 12 steps, towards 0.12 eV/Å. Atoms tagged 0 stayed where the potentials put them, and those tagged 2 moved as one body. The undoped stacks' and crystalline oxides' values were calculated beforehand in the DFT code, with the same PAW files. A threshold shift is the vacuum step of a blank, which is the same stack with a layer of HfO₂, less this stack's. In trials with C alone, no chain of bonds joined the silica to the hafnia in 12 of 16 cells. The shift of such a cell is that of two separate faces with the oxide between them, and not of a bonded gate stack. About half of the carbon was free CO₂.", "check_against_measurements": "This method missed its check: for six elements, differences between mean shifts were 0.32 V off, where 0.25 was allowed and predicting no change gives 0.44. That supports a large change's direction, and not its size. The other quantities are unchecked. No measured shift was compared for C. Measured with Ti alone, in other stacks: about +0.25 V for 1 nm of its oxide (Maeng et al., Applied Physics Letters 96, 082905, 2010).", "limits": "There is no silicon channel, gate metal or fixed charge, and the layer was put at the interface by hand. The potentials have no explicit long-range electrostatics. PET-MAD's energies favour large dipoles more than r²SCAN's do, so it probably exaggerates differences between layers. The slab's free faces can set its gap. The melt's height is fixed by an assumed volume for each oxide, which the added thickness mostly repeats.", "note": "This is one small glass. Its step scatters from glass to glass by 0.6 to 1.2 V, depending on the layer, so only the mean of many is a prediction. A state's shares are as the DFT code divides it among the atoms, and another division would give other shares.", "zero_of_the_shifts": "The blank only adds HfO₂ to HfO₂, which should shift nothing, yet its vacuum step lies 0.26 ± 0.05 V from that of the stack with no layer, for an unknown cause. So the zero of these shifts is unsure by about that much, and those from the blank were mostly more negative than the measured ones. This layer's mean shift is negative from the blank and positive from the stack with no layer, so the calculation doesn't show which way it moves a threshold.", "threshold_shift_of_all_cells_V": {"mean": -0.143, "standard_error": 0.059, "cells": 124, "mean_from_the_stack_with_no_layer": 0.131}, "r2SCAN": {"vacuum_step_hafnia_less_silica_eV": -1.06, "slab_gap_eV": 2.952, "highest_filled_state_shares": {"O": 0.95, "Si": 0.0, "Hf": 0.04, "Ti": 0.0, "C": 0.0}, "lowest_empty_state_shares": {"O": 0.18, "Si": 0.01, "Hf": 0.02, "Ti": 0.8, "C": 0.0}, "threshold_shift_V": 0.034, "largest_force_left_eV_per_angstrom": 0.094, "dopants": {"C": {"effective_coordination_number": 2.49, "oxygen_bond_angstrom": 1.22, "share_of_its_oxygens_on_Si": 0.0, "share_of_its_oxygens_on_Hf": 0.6}, "Ti": {"effective_coordination_number": 4.32, "oxygen_bond_angstrom": 1.871, "share_of_its_oxygens_on_Si": 0.38, "share_of_its_oxygens_on_Hf": 0.52}}, "Si_O_Si_bridges": 43, "oxygens_on_one_Si": 10, "O_O_bonds": 0}, "structure_from_the_learned_potentials": {"cell_angstrom": [10.5, 10.5, 29.0], "elements": "O Si O Si O O O O O O Si O Si O O O O Si O Si O O O Si O O Si O O O O Si Si Si O O Si O Si O O O O O O O Si Si Si O Si O Si Si O Si O O O O Si O Si Si O O O O O O Si O O Hf O O O O O O O Hf O O Hf O O Hf Hf Hf Hf O O O O O Hf O O O O O Hf O Hf Hf Hf O Hf O Hf Hf O O O Hf O Hf Hf O O O O Hf O O O O O O Hf O O Hf O O Hf O O Hf Hf O O O Ti O O O Ti O O O Ti O O O Ti O C C Ti O O O Ti O O O", "tags": "100011000101101101011011100110011111000111001110001001111000010000000100112112122211122211122211212112212121122112112112212212222112221121122211111111111111111111111111", "positions_angstrom": [[1.215, 3.061, 10.267], [8.499, 0.38, 6.363], [6.005, 5.307, 7.956], [9.253, 5.872, 6.898], [6.652, 2.664, 11.959], [7.113, 3.612, 9.651], [2.183, 1.842, 8.144], [8.112, 10.235, 7.806], [0.698, 2.908, 6.224], [6.318, 9.231, 9.672], [9.8, 2.844, 7.071], [7.236, 5.25, 12.741], [0.971, 1.833, 9.266], [5.594, 0.103, 7.337], [2.449, 4.969, 11.323], [8.905, 1.872, 11.025], [1.512, 9.627, 7.813], [5.978, 9.093, 11.284], [10.091, 1.973, 8.407], [9.575, 6.551, 9.684], [4.49, 4.181, 9.816], [7.318, 10.379, 5.351], [6.779, 1.12, 9.602], [4.032, 5.011, 11.133], [6.199, 10.238, 12.458], [7.854, 5.862, 6.066], [1.434, 7.113, 6.049], [0.134, 1.146, 13.048], [2.646, 8.322, 9.759], [1.994, 0.681, 5.784], [9.397, 4.352, 7.437], [0.264, 0.111, 14.331], [10.022, 0.815, 11.549], [0.956, 4.451, 11.011], [9.371, 10.318, 15.041], [4.362, 9.037, 11.473], [5.011, 2.874, 6.148], [5.503, 6.865, 5.848], [4.252, 7.87, 5.856], [6.702, 7.76, 11.851], [4.507, 1.002, 15.043], [0.686, 0.662, 10.382], [9.069, 6.907, 8.162], [4.816, 9.271, 5.14], [10.358, 7.821, 10.314], [4.271, 6.592, 10.951], [6.267, 3.932, 12.922], [2.5, 8.381, 8.204], [2.096, 2.129, 6.54], [8.59, 2.023, 6.341], [3.305, 7.883, 11.144], [5.71, 4.23, 5.567], [5.738, 3.947, 8.832], [7.786, 6.576, 11.999], [8.229, 6.191, 10.494], [7.383, 2.275, 10.561], [9.146, 7.896, 16.312], [1.685, 7.072, 7.668], [0.053, 6.23, 5.93], [9.991, 10.393, 6.057], [1.025, 9.971, 6.282], [4.779, 4.428, 12.434], [6.66, 10.376, 8.519], [6.28, 5.552, 6.354], [3.852, 8.416, 7.323], [5.303, 1.534, 5.266], [3.381, 3.003, 6.114], [5.571, 2.79, 7.693], [1.128, 8.597, 5.454], [0.353, 4.407, 12.517], [5.718, 0.02, 5.714], [2.946, 6.941, 5.363], [0.673, 2.779, 19.767], [5.448, 9.455, 18.522], [6.398, 9.248, 22.04], [3.819, 9.626, 17.476], [8.021, 0.189, 20.151], [6.396, 4.002, 22.041], [1.17, 5.362, 20.221], [8.149, 3.676, 23.852], [8.148, 8.927, 23.853], [4.646, 5.116, 22.335], [6.242, 3.391, 14.424], [1.255, 0.235, 20.103], [9.792, 1.067, 19.589], [9.897, 9.25, 22.037], [1.155, 1.233, 23.8], [8.147, 10.364, 22.327], [9.882, 4.542, 19.576], [2.444, 1.863, 19.809], [0.185, 6.712, 16.547], [9.9, 1.275, 21.846], [4.649, 1.233, 23.799], [2.894, 4.003, 22.042], [6.21, 5.091, 18.178], [4.376, 2.667, 19.603], [4.648, 10.363, 22.328], [5.021, 0.035, 20.118], [1.145, 3.673, 23.86], [9.58, 1.7, 17.594], [2.326, 1.285, 17.848], [6.397, 6.526, 21.85], [2.897, 7.779, 23.432], [8.144, 5.27, 20.247], [2.896, 2.526, 23.427], [4.48, 4.222, 18.316], [9.898, 2.529, 23.428], [0.742, 9.142, 13.71], [2.886, 1.83, 15.886], [1.143, 8.926, 23.854], [1.147, 5.114, 22.334], [6.408, 6.331, 19.73], [6.6, 8.555, 14.65], [2.9, 1.28, 21.84], [10.072, 9.667, 18.42], [2.84, 6.559, 19.7], [4.643, 3.674, 23.856], [1.845, 9.602, 17.754], [6.161, 2.12, 15.964], [9.9, 3.998, 22.041], [8.14, 1.236, 23.797], [1.525, 8.232, 16.2], [1.153, 6.486, 23.804], [1.146, 10.366, 22.326], [8.398, 2.675, 19.761], [2.902, 6.529, 21.847], [2.896, 9.254, 22.045], [9.897, 6.525, 21.85], [8.149, 6.485, 23.805], [4.839, 7.672, 19.25], [6.586, 1.677, 19.794], [6.395, 1.276, 21.841], [4.648, 8.923, 23.853], [6.398, 7.777, 23.432], [9.159, 7.187, 12.712], [2.912, 5.389, 18.09], [9.898, 7.782, 23.429], [4.575, 5.32, 20.236], [7.299, 9.244, 17.372], [6.395, 2.528, 23.425], [8.149, 5.115, 22.332], [4.647, 6.483, 23.809], [6.859, 0.403, 15.188], [6.213, 1.182, 17.923], [1.15, 4.714, 14.181], [2.081, 7.816, 12.221], [3.841, 1.372, 10.604], [3.012, 1.752, 12.73], [10.409, 8.316, 12.048], [3.859, 8.901, 14.275], [10.361, 5.229, 15.312], [0.114, 5.32, 9.935], [7.9, 9.352, 15.613], [7.575, 7.936, 19.455], [1.964, 8.158, 19.016], [9.917, 6.568, 18.372], [2.301, 8.1, 14.263], [9.617, 3.937, 17.65], [9.066, 2.826, 17.25], [3.427, 1.556, 11.666], [5.507, 9.963, 14.151], [8.049, 2.884, 16.506], [1.998, 3.341, 14.988], [2.136, 6.275, 14.416], [8.852, 8.312, 18.252], [1.431, 0.483, 15.402], [4.419, 3.022, 16.696], [9.432, 9.816, 11.776]]}, "structure_after_r2SCAN": {"cell_angstrom": [10.5, 10.5, 29.0], "elements": "O Si O Si O O O O O O Si O Si O O O O Si O Si O O O Si O O Si O O O O Si Si Si O O Si O Si O O O O O O O Si Si Si O Si O Si Si O Si O O O O Si O Si Si O O O O O O Si O O Hf O O O O O O O Hf O O Hf O O Hf Hf Hf Hf O O O O O Hf O O O O O Hf O Hf Hf Hf O Hf O Hf Hf O O O Hf O Hf Hf O O O O Hf O O O O O O Hf O O Hf O O Hf O O Hf Hf O O O Ti O O O Ti O O O Ti O O O Ti O C C Ti O O O Ti O O O", "tags": "100011000101101101011011100110011111000111001110001001111000010000000100112112122211122211122211212112212121122112112112212212222112221121122211111111111111111111111111", "positions_angstrom": [[1.219, 3.1, 10.199], [8.499, 0.38, 6.363], [6.005, 5.307, 7.956], [9.253, 5.872, 6.898], [6.66, 2.705, 11.913], [7.123, 3.624, 9.62], [2.183, 1.842, 8.144], [8.112, 10.235, 7.806], [0.698, 2.908, 6.224], [6.284, 9.198, 9.601], [9.8, 2.844, 7.071], [7.36, 5.285, 12.686], [0.974, 1.845, 9.245], [5.594, 0.103, 7.337], [2.458, 4.837, 11.486], [8.926, 1.934, 10.956], [1.512, 9.627, 7.813], [6.027, 9.051, 11.215], [10.091, 1.973, 8.407], [9.702, 6.599, 9.636], [4.462, 4.117, 9.802], [7.318, 10.379, 5.351], [6.796, 1.113, 9.598], [4.009, 4.984, 11.098], [6.255, 10.294, 12.256], [7.854, 5.862, 6.066], [1.434, 7.113, 6.049], [0.129, 1.305, 12.971], [2.678, 8.452, 9.759], [1.994, 0.681, 5.784], [9.397, 4.352, 7.437], [0.23, 0.264, 14.243], [10.026, 0.885, 11.503], [0.971, 4.492, 10.928], [9.317, 10.437, 14.883], [4.432, 8.911, 11.552], [5.011, 2.874, 6.148], [5.503, 6.865, 5.848], [4.252, 7.87, 5.856], [6.803, 7.733, 11.728], [4.468, 1.16, 14.786], [0.713, 0.688, 10.367], [9.069, 6.907, 8.162], [4.816, 9.271, 5.14], [10.4, 7.921, 10.246], [4.136, 6.55, 10.764], [6.338, 4.024, 12.824], [2.5, 8.381, 8.204], [2.096, 2.129, 6.54], [8.59, 2.023, 6.341], [3.284, 7.877, 11.12], [5.71, 4.23, 5.567], [5.738, 3.947, 8.832], [7.922, 6.594, 11.951], [8.431, 6.128, 10.498], [7.394, 2.29, 10.528], [9.079, 7.971, 15.957], [1.685, 7.072, 7.668], [0.053, 6.23, 5.93], [9.991, 10.393, 6.057], [1.025, 9.971, 6.282], [4.87, 4.566, 12.373], [6.66, 10.376, 8.519], [6.28, 5.552, 6.354], [3.852, 8.416, 7.323], [5.303, 1.534, 5.266], [3.381, 3.003, 6.114], [5.571, 2.79, 7.693], [1.128, 8.597, 5.454], [0.145, 4.516, 12.311], [5.718, 0.02, 5.714], [2.946, 6.941, 5.363], [0.639, 3.074, 19.483], [5.331, 9.81, 18.157], [6.361, 9.541, 21.706], [3.711, 9.979, 17.134], [7.972, 0.453, 19.841], [6.358, 4.294, 21.708], [1.163, 5.647, 19.893], [8.111, 3.968, 23.518], [8.111, 9.219, 23.519], [4.609, 5.408, 22.001], [6.28, 3.547, 14.326], [1.23, 0.529, 19.751], [9.74, 1.323, 19.294], [9.859, 9.542, 21.703], [1.117, 1.526, 23.466], [8.109, 10.657, 21.993], [9.866, 4.82, 19.26], [2.425, 2.194, 19.519], [0.13, 6.788, 16.111], [9.863, 1.567, 21.512], [4.611, 1.526, 23.465], [2.857, 4.295, 21.708], [6.194, 5.419, 17.821], [4.394, 2.982, 19.278], [4.611, 10.656, 21.994], [4.924, 0.327, 19.806], [1.108, 3.966, 23.526], [9.61, 1.914, 17.309], [2.292, 1.605, 17.608], [6.36, 6.818, 21.516], [2.859, 8.072, 23.098], [8.112, 5.509, 19.919], [2.859, 2.819, 23.093], [4.485, 4.535, 17.969], [9.86, 2.821, 23.094], [0.789, 9.346, 13.566], [2.883, 2.006, 15.666], [1.105, 9.219, 23.52], [1.11, 5.406, 22.001], [6.404, 6.634, 19.391], [6.473, 8.644, 14.436], [2.862, 1.572, 21.506], [10.049, 9.887, 18.125], [2.8, 6.815, 19.374], [4.606, 3.966, 23.522], [1.727, 9.925, 17.566], [6.118, 2.213, 15.743], [9.863, 4.291, 21.707], [8.103, 1.529, 23.463], [1.426, 8.45, 16.045], [1.116, 6.778, 23.47], [1.108, 10.658, 21.993], [8.334, 2.918, 19.43], [2.864, 6.822, 21.514], [2.858, 9.546, 21.711], [9.859, 6.818, 21.516], [8.112, 6.778, 23.472], [4.933, 7.987, 18.889], [6.538, 1.962, 19.502], [6.358, 1.568, 21.507], [4.611, 9.216, 23.519], [6.361, 8.07, 23.098], [9.241, 7.277, 12.696], [2.914, 5.686, 17.728], [9.86, 8.074, 23.095], [4.551, 5.62, 19.887], [7.263, 9.357, 17.116], [6.358, 2.821, 23.091], [8.112, 5.408, 21.998], [4.61, 6.775, 23.476], [6.793, 0.493, 14.928], [6.172, 1.31, 17.651], [0.979, 4.778, 13.967], [2.061, 7.818, 12.19], [3.946, 0.989, 10.135], [3.175, 1.211, 12.313], [10.461, 8.412, 11.981], [3.791, 9.014, 14.248], [10.159, 5.148, 15.067], [0.35, 5.453, 9.781], [7.821, 9.425, 15.37], [7.799, 8.089, 19.23], [2.025, 8.488, 18.805], [10.018, 6.726, 18.003], [2.226, 8.269, 14.274], [9.551, 4.144, 17.378], [9.032, 3.021, 16.994], [3.565, 1.095, 11.224], [5.438, 10.079, 13.927], [7.98, 3.028, 16.308], [1.971, 3.441, 14.673], [1.728, 6.445, 14.484], [8.909, 8.461, 17.939], [1.373, 0.635, 15.333], [4.406, 3.206, 16.436], [9.434, 9.891, 11.736]]}, "run_times": ["melt and quench of 2 cells with the learned potential PET-MAD, 64 runs (168 atoms): 2,254 to 6,858 s each on 4 vCPUs (AMD EPYC, Intel Xeon).", "r²SCAN relaxation, 124 runs (168 atoms): 97 to 1,110 s each on 16 vCPUs (AMD EPYC, Intel Xeon).", "HSE06 single point, 4 runs (168 atoms): 434 to 783 s each on 16 vCPUs (AMD EPYC, Intel Xeon)."]}